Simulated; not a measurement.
{"formula": "Ca2NiCu2", "space_group": "Immm", "property": "Bader charges", "method": {"name": "r²SCAN, with Bader's analysis of the density", "program": "our DFT code", "known_error": "In our tests on over 100 crystals, our DFT code's and VASP's mean charges of an element differed by 0.01 e in the median, and by about 0.3 e at most, in perchlorates, where our DFT code's match a calculation with all the electrons."}, "notes": ["A Bader charge is not an oxidation state: in a salt it's usually smaller, and in an alloy it also counts how the atoms share the space.", "Our own script averages the atoms' charges, and gives any maximum of the density on a bond between two like atoms of a non-metal or metalloid to those atoms.", "Electrons between the atoms, as in an electride, count as an atom's unless the density has a maximum there."], "structure": {"cell": {"a": 4.293, "b": 4.974, "c": 8.953}, "sites": [["Ca", "4i", 0, 0, 0.3106], ["Ni", "2b", 0, 0.5, 0.5], ["Cu", "4g", 0, 0.2442, 0]], "relaxed_in": "r²SCAN", "starting_structure": "a calculated one from the Alexandria database"}, "values": {"mean_charges_e": {"Ca": 1.29, "Ni": -0.96, "Cu": -0.81}, "mean_basin_volumes_Å3": {"Ca": 14.8, "Ni": 23.4, "Cu": 21.3}}, "ground_state": {"method": "r²SCAN", "program": "our DFT code", "energy_above_hull_meV_per_atom": 28, "magnetic_order": "none"}, "run_times": {"this_property": ["Our DFT code, r²SCAN single point with Bader charges (5 atoms, 960 k-points): 28 s on 4 vCPUs (AMD EPYC)."]}}